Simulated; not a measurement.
{"formula": "Cd2OS", "space_group": "I-42d", "property": "surface energy and band edges", "of": {"face": "(1 1 0)", "termination": "Cd, with OS at 0.20 Å beneath it as cut"}, "method": {"name": "r²SCAN on a slab, with HSE06 for the band edges that are marked so", "program": "dft", "known_error": "In our tests on ten faces, ionisation energies were on average 0.4 eV off in HSE06 and 0.8 in r²SCAN, and up to 1.1 and 1.7 too low (MgO), and seven faces' affinities 0.3 and 0.4 eV off on average, and up to 0.9 and 1.2; the surface energy is untested."}, "notes": ["The cut breaks 4.8 Cd–O (2.21 Å) and 4.8 Cd–S (2.54 Å) bonds per nm², for the two new faces together.", "The slab is bare and stoichiometric. A learned potential (PET-OMat) chose its cut and starting positions, from which r²SCAN relaxed it, with its middle held. A reconstruction may have been missed.", "The remaining notes are on the crystal's structure and ground state.", "The gap of an oxide of Zn, Cd, In or tetravalent Sn in r²SCAN is often half the real one."], "structure": {"cell": {"a": 5.477, "c": 10.806}, "sites": [["Cd", "8d", 0.1973, 0.25, 0.125], ["O", "4a", 0, 0, 0], ["S", "4b", 0, 0, 0.5]], "relaxed_in": "r²SCAN", "starting_structure": "a calculated one from the Alexandria database", "slab": {"atoms": 40, "thickness_A": 19.4, "surface_cell": {"a": 6.65, "b": 6.65, "gamma": 108.7}}}, "values": {"surface_energy_J_per_m2": 0.63, "ionisation_energy_eV": 6.01, "electron_affinity_eV": 5.36, "ionisation_energy_hse06_eV": 6.44, "electron_affinity_hse06_eV": 5.12, "gap_at_face_eV": 0.65, "tensile_surface_stress_averaged_over_directions_N_per_m": -0.2, "outer_atoms_move_out_from_slab_middle_A": {"Cd": -0.42}}, "ground_state": {"method": "r²SCAN", "program": "dft", "energy_above_hull_meV_per_atom": 72, "magnetic_order": "none"}, "run_times": {"this_property": ["The learned potential PET-OMat, first guess at the structure, which DFT may not use (8 atoms): 8 s on 4 vCPUs (Intel Xeon).", "The learned potential PET-OMat, screening and relaxations of candidate slabs, 4 runs (at most 128 atoms): from 28 s (1 face) to 7.8 min (13 faces) on 16 vCPUs, summing to 10 min.", "r²SCAN relaxation in a fixed cell, 6 runs (cell with vacuum): from 19 s (24 atoms, 16 k-points, 4 steps) to 99 s (80 atoms, 10 k-points, 5 steps) on 16 vCPUs (AMD EPYC), summing to 4.1 min.", "r²SCAN single point, 7 runs (cell with vacuum): from 20 s (24 atoms, 25 k-points) to 93 s (80 atoms, 18 k-points) on 16 vCPUs (AMD EPYC), summing to 4.4 min.", "r²SCAN single point, 5 runs: from 13 s (8 atoms, 225 k-points) to 33 s (16 atoms, 126 k-points) on 4 vCPUs, summing to 1.8 min.", "r²SCAN single point with band energies, 3 runs (cell with vacuum): from 50 s (32 atoms, 36 k-points, bands at 28 k-points) to 3.2 min (80 atoms, 18 k-points, bands at 18 k-points) on 16 vCPUs (AMD EPYC), summing to 4.9 min.", "r²SCAN single point with band energies, 2 runs (8 atoms, bands at 1 k-point): 8 s (5×5×5 k-mesh) and 8 s (147 k-points) on 4 vCPUs (AMD EPYC).", "HSE06 single point, 4 runs: from 17 s (8 atoms, 5×5×5 k-mesh) to 2.3 min (48 atoms, 6 k-points, cell with vacuum) on 16 vCPUs (AMD EPYC), summing to 4.2 min.", "Together these used 7.6 vCPU-hours.", "These runs were for 3 cuts of its faces together."]}}